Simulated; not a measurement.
{"series": "Knocking Br, kicked with any ligands of its own, off bare Si(100), with buckled dimers (p(2×2)), along the normal, after a modification (2 in the cell, or 1.7 per nm²)", "what_changes": "the modifier, and with it the site", "about": "These values are gathered from the members' own records, and the series may have further members that aren't given here. A pair of members is compared in the methods that have both. The methods disagree on it if two put it in opposite orders, each by more than any stated margin, and it's otherwise too close to tell if one is within that margin. Signs are counted likewise. A percentage is null where the mean size is within the margin. Agreement between methods doesn't show that they're right.", "quantities": [{"quantity": "the least kick that takes it off, in eV", "methods_and_checks": ["Molecular dynamics in r²SCAN in VASP, on few k-points, with each threshold found to within 3%. Where surfaces are compared, each has one site, chosen for its few bonds to the host, and beside a foreign atom if any is. It needn't be the easiest site. A group's atoms all get the same velocity, and the threshold for a recoil of just one of them could be quite different. A sample was searched again in other functionals. Three thresholds in r²SCAN were checked against electron-beam damage. A threshold's largest part is the energy to free an atom, which was checked by 24 elements' cohesive energies, without zero-point or spin–orbit terms. In r²SCAN those are a mean of 0.36 eV (6%) off, and the differences between elements 0.51 eV (25%), of which 94% have the right sign. The three thresholds meet the marks that were set beforehand, but those differences miss theirs, of 20%, so a comparison between elemental solids is rough."], "members": [{"member": "added Br: Br from atom 73, with 1 bond to Si", "r²SCAN": 4.76}, {"member": "added HBr: Br from atom 73, with 1 bond to Si", "r²SCAN": 4.79}]}, {"quantity": "the frozen removal energy, in eV", "methods_and_checks": ["In VASP, on few k-points. The energy to take the kicked atoms far away with every atom frozen, theirs and the slab's, as single points on the r²SCAN structure. The slab and the free atoms are each neutral, and each the lowest that a few starting spins led to. The other methods start from r²SCAN's electronic states, and only rVV10 has long-range dispersion. Nothing relaxes, so it's more than a desorption energy. It can't be measured."], "members": [{"member": "added Br: Br from atom 73, with 1 bond to Si", "r²SCAN": 3.64, "r²SCAN+rVV10": 3.76, "PBEsol": 3.81, "RPBE": 3.29, "HSE06": 3.59}, {"member": "added HBr: Br from atom 73, with 1 bond to Si", "r²SCAN": 3.64, "r²SCAN+rVV10": 3.76, "PBEsol": 3.83, "RPBE": 3.32, "HSE06": 3.6}], "agreement": {"margin": 0.1, "all methods": {"on_each_member's_sign": {"agree": 2, "disagree": 0}, "on_each_pair's_order": {"agree": 0, "disagree": 0, "too_close_to_tell": 1}}, "r²SCAN+rVV10 against r²SCAN": {"on_each_member's_sign": {"agree": 2, "disagree": 0}, "on_each_pair's_order": {"agree": 0, "disagree": 0, "too_close_to_tell": 1}, "mean_difference": 0.12, "mean_absolute_difference_as_percent_of_the_mean_size": 3.3, "mean_absolute_difference_in_changes_between_members_as_percent_of_their_mean_size": null}, "PBEsol against r²SCAN": {"on_each_member's_sign": {"agree": 2, "disagree": 0}, "on_each_pair's_order": {"agree": 0, "disagree": 0, "too_close_to_tell": 1}, "mean_difference": 0.18, "mean_absolute_difference_as_percent_of_the_mean_size": 4.9, "mean_absolute_difference_in_changes_between_members_as_percent_of_their_mean_size": null}, "RPBE against r²SCAN": {"on_each_member's_sign": {"agree": 2, "disagree": 0}, "on_each_pair's_order": {"agree": 0, "disagree": 0, "too_close_to_tell": 1}, "mean_difference": -0.335, "mean_absolute_difference_as_percent_of_the_mean_size": 9.2, "mean_absolute_difference_in_changes_between_members_as_percent_of_their_mean_size": null}, "HSE06 against r²SCAN": {"on_each_member's_sign": {"agree": 2, "disagree": 0}, "on_each_pair's_order": {"agree": 0, "disagree": 0, "too_close_to_tell": 1}, "mean_difference": -0.045, "mean_absolute_difference_as_percent_of_the_mean_size": 1.2, "mean_absolute_difference_in_changes_between_members_as_percent_of_their_mean_size": null}}}]}